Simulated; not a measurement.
{"fragment": "SiCH3", "formula": "SiCH3", "covered_by": "CH3*, 6 in the cell, or 5.2 a nm²", "face": "NiSi₂(111)", "about": "Part of a network of reactions for the thermal atomic layer deposition of NiSi2 on itself. The slab was cut from the crystal at rev-vdW-DF2's lattice (a = 5.437 Å), and is 10.9 Å thick, with its lowest 50% of atoms held and Si outermost. In rev-vdW-DF2 it had the lowest surface energy of 18 endings of 9 low-index faces that aren't polar, each in its smallest cell, at chemical potentials midway between those of the film's equilibria with its two neighbouring solids. In rev-vdW-DF2's tests of this slab with Cl, CO and an adatom, a finer k-mesh than the energies' moved an energy of adsorption by up to 0.02 eV (2.5%), a wider cell (where the site was the same) by 0.009 eV (1.1%), and more held layers by 0.01 eV (1.2%), where the percentages are of those energies' mean size.", "method": "Plane-wave PAW DFT in our DFT code. rev-vdW-DF2 made the structures and vibrations, from starts that learned potentials proposed, and r²SCAN+rVV10, optB88-vdW and RPBE are single points on those structures. optB88-vdW is close kin to rev-vdW-DF2, so their agreement shows little. RPBE has no dispersion, so it binds large fragments too weakly, to the slab and to each other. A star marks what is adsorbed. Energies are electronic, with no zero-point energy unless they say so. PET-MAD ran with D3 dispersion. The slab is Ni36Si72, with its lowest 54 atoms held, in a cell of 1.15 nm² by 27.5 Å, with a dipole correction. Its k-mesh is 2×2 shifted for structures and 3×3 shifted for energies, which are extrapolated from a Gaussian smearing of 0.2 eV. Each energy had a search for lower electronic states. rev-vdW-DF2's also tested for a magnet, and the other methods have spin only where it found one. In a bond or a structure the slab's atoms are marked (s) and the layer's (l), and z is from the slab's highest atom under the layer alone. Atoms count as bonded within 1.22 times the sum of their covalent radii plus 0.1 Å, and hollows of different stacking aren't told apart. Wavenumbers are with the slab held still, so by the reduced mass the stretch of a bond to one of its atoms is too low, by up to about half where that atom is much the lighter. The layer is held still too, so the stretch of a heavy atom's bond to one of its light atoms can be several times too low. The layer's copies are spectators, and whatever the equation names is added to them. Every structure has that same count, which stay whole on the slab but are arranged anew, and its energy is taken against the layer alone, as its own search arranged it, which needn't be the lowest way. What is added can squeeze the spectators into the rest of a small cell, which can cost more than on a wide face at this coverage. Only a metal atom that is added, bare or in a complex, may bond to spectators, and not if one of its ligands is their like. Any other bond to one counts as another species, and so as another step. Whether such a layer would form, or last at a process's temperature, isn't tested here.", "the_layer_alone_in_rev-vdW-DF2": {"copies_by_their_bonds": {"C to 1 Si": 6}}, "known_errors": ["Against 9 binding energies of H, O and small molecules on Ru, Rh and Ir, derived from measurements, the mean absolute error was 0.33 eV (29% of the mean size) in rev-vdW-DF2, 0.49 (43%) in r²SCAN+rVV10, 0.33 (29%) in optB88-vdW and 0.29 (25%) in RPBE. In rev-vdW-DF2, all of them were too strong. RPBE's error is mostly that of NH₃ and two alkanes, which it binds too weakly or not at all. In rev-vdW-DF2, 7 differences between them of over 0.2 eV (0.61 on average) were 25% off, and 100% had the right sign. So rev-vdW-DF2 missed our pass mark (0.2 eV and 25%, with differences under 50% off and 85% right in sign). Trends between faces are barely tested. No measured case had a halogen, a precursor or a large ligand, or was on Mo or a compound.", "That check is of clean faces. Among spectators only two values were checked, water's binding among O on Ru and CO's barrier to burning among O on Rh (with 0.44 of a layer, against the measured 0.5), and the mean absolute error was 0.18 eV (20% of the mean size) in rev-vdW-DF2, 0.33 (37%) in r²SCAN+rVV10, 0.18 (21%) in optB88-vdW and 0.27 (30%) in RPBE. These are too few for a pass.", "A lower arrangement may exist. A fragment that is no step's reactant has seldom had such a start.", "Of 161 random states and tops on covered faces, a search twice as long from another seed found one lower by over 0.1 eV for 29 (18%), by 1.12 eV at most, and only a higher one for 25. It found one for 1 of the 2 that had none.", "In 14 random cases with no spin in the narrower cells, VASP's r²SCAN+rVV10 gave the saddles' heights over their two ends within 0.008 eV of this program's on average (1.0% of their mean size), and 0.04 eV at worst."], "search": "The learned potential PET-MAD relaxed 65 starts, and then 32 changes to the lowest. Some were set aside, as it bonded to a spectator (3 starts). Another learned potential relaxed the lowest again. DFT relaxed 4 of the proposed structures.", "reaction": "CH4(g) + SiH4(g) → SiCH3* + 2.5 H2(g)", "its_energy_eV": {"covered": {"rev-vdW-DF2": 0.21, "r²SCAN+rVV10": 0.19, "optB88-vdW": 0.28, "RPBE": 0.88, "range": "0.69 eV, 177% of their mean size (0.09 eV without RPBE)", "signs": "agree"}, "clean": {"rev-vdW-DF2": 0.11, "r²SCAN+rVV10": 0.14, "optB88-vdW": 0.16, "RPBE": 0.49}}, "rise_from_the_clean_face_eV": {"rev-vdW-DF2": 0.11, "r²SCAN+rVV10": 0.06, "optB88-vdW": 0.12, "RPBE": 0.39, "range": "0.33 eV, 194% of their mean size (0.06 eV without RPBE)", "signs": "agree"}, "in_rev-vdW-DF2": {"bonded": "Si to 1 Ni and 2 Si", "bonded_on_the_clean_face": "Si to 1 Ni and 3 Si", "bonds_to_the_slab_Å": {"Si5–Ni(s)": [2.32], "Si5–Si(s)": [2.37, 2.38]}, "own_bonds_Å": {"C1–H2": 1.1, "C1–H3": 1.1, "C1–H4": 1.1, "C1–Si5": 1.9}, "bader_charge_e": 0.1, "bader_charges_e": {"C1": -0.69, "H2": 0.03, "H3": 0.02, "H4": 0.02, "Si5": 0.73}, "work_function_eV": {"the_layer_alone": 4.17, "with_it": 3.91}, "wavenumbers_cm-1": "103 121 135 138 252 280 670 736 750 1216 1391 1399 2944 3017 3031", "to_the_nearest_spectators_Å": ["H3–H(l) 2.27", "H2–H(l) 2.38", "Si5–H(l) 3.14"], "structure_Å": "C1 0.00 0.00 3.00; H2 1.02 0.40 3.06; H3 0.04 -1.09 3.14; H4 -0.60 0.43 3.82; Si5 -0.82 0.45 1.35; Ni(s) -0.31 0.15 -0.89; Si(s) -2.34 -0.87 0.08; Si(s) -0.45 2.42 0.08; H(l) -0.15 -3.16 2.24; H(l) 2.35 2.19 2.23; H(l) -3.58 1.63 2.25"}, "run_times": ["a search for a fragment's layers with the learned potential PET-MAD (180 atoms): 7,710 s on 16 vCPUs (AMD EPYC).", "anneals by molecular dynamics, and relaxations with a learned potential, and not DFT (132 atoms): 97 s on one shared H100.", "relaxations with a learned potential, and not DFT, 2 runs (132 to 137 atoms): 1 s each on one shared H100.", "rev-vdW-DF2 relaxation of a slab in our DFT code, 7 runs (132 to 137 atoms): 87 to 507 s each on 16 vCPUs (AMD EPYC, Intel Xeon).", "rev-vdW-DF2 single point on a slab in our DFT code, with a search for lower electronic states, 4 runs (132 to 137 atoms): 97 to 950 s each on 16 vCPUs (AMD EPYC, Intel Xeon).", "a search for a fragment's poses with the learned potential PET-MAD (113 atoms): 285 s on 16 vCPUs (AMD EPYC).", "a search for a fragment's poses among spectators with the learned potential PET-MAD (137 atoms): 406 s on 16 vCPUs (AMD EPYC).", "r²SCAN+rVV10 single point on a slab in our DFT code, with a search for lower electronic states, 2 runs (132 to 137 atoms): 200 to 457 s each on 16 vCPUs (AMD EPYC, Intel Xeon).", "optB88-vdW single point on a slab in our DFT code, with a search for lower electronic states, 2 runs (132 to 137 atoms): 80 to 85 s each on 16 vCPUs (AMD EPYC).", "RPBE single point on a slab in our DFT code, with a search for lower electronic states, 2 runs (132 to 137 atoms): 47 to 65 s each on 16 vCPUs (AMD EPYC).", "rev-vdW-DF2 force constants of an adsorbate by finite differences in our DFT code (137 atoms): 1,490 s on 16 vCPUs (Intel Xeon)."]}